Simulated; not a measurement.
{"material": "PbSnO₃/KTaO₃ on KTaO₃(001)", "family": "junctions of perovskite oxides", "design": {"substrate": "KTaO3", "face": "001", "first": "PbSnO3", "second": "KTaO3"}, "junction": "PbSnO₃/KTaO₃ on KTaO₃(001)", "structure": "perovskite", "substrate": "KTaO₃", "face": "(001)", "method": {"program": "dft", "version": "0.2.0 for most permittivities and relaxations of superlattices", "settings": "PAW at 520 eV. Each layer is relaxed in r²SCAN as a strained bulk crystal. Its band edges are those of a dielectric-dependent hybrid, which is PBE0 with its share of exact exchange set once to the inverse of the layer's electronic permittivity in r²SCAN. r²SCAN adds the shifts from a finer k-mesh and from spin–orbit coupling. The potentials at the atoms of an r²SCAN superlattice line up the two layers, whose middles are held while the interfaces relax, and the barriers are the mean of its two interfaces'."}, "check_against_measurements": {"summary": "The barrier for holes was compared with five measured junctions (Schafranek et al., 2011; Treske et al., 2015; Baniecki et al., 2017; Kim et al., 2019; Hoffmann et al., 2026), which are too few for a verdict. Two of the five are photoemission values that their authors think 0.3 and 0.4 eV too small, and two more junctions were left out since laboratories disagree. Its mean error was 0.58 eV in a value, more than the measured values' mean size of 0.34 eV, and 0.43 eV in a change between two junctions, which beats predicting no change (0.73 eV) only through one of the five. Two barriers calculated as 1.1 eV were measured as 0.16 and 0.30 eV, and one calculated as −0.54 eV as 0.15 eV. HSE06, which hadn't been chosen beforehand, did better on the same five, with 0.37 eV in a value and 0.16 eV in a change. The barrier for electrons did worse than predicting no change, with a mean error of 1.2 eV on six junctions, whose values were derived from valence offsets and gaps, or from tunnelling fits that their authors call underestimates (Kim et al., 2017 and 2019; Cho et al., 2021). Alloys and the gaps are unchecked.", "properties": {"barrier for holes": {"bar": "missed, with too few cases, an error in a change of 0.43 eV, against a bar of 0.35 and 0.73 for predicting no change, and an error in a value of 0.58 eV, against a bar of 0.17", "least_change_taken_as_resolved": "0.75 eV"}}, "failed": {"barrier for electrons": "an error in a change of 0.83 eV, against a bar of 0.13 and 0.27 for predicting no change"}}, "warnings": "An alloy is one small ordered cell, the interfaces are undoped, and the atoms don't vibrate. Whether a layer could be grown, or would relax its strain, separate or take another structure, is untested. Each bulk layer keeps a centre of inversion, so a ferroelectric is calculated unpolarised. The superlattice's free planes can polarise. In five junctions with a titanate, barring their moves in the plane changed the r²SCAN line-up by up to 0.05 eV. Relaxed in the DFT code's r²SCAN, eleven alloys' lattice constants lay from 0.1% below to 0.8% above the interpolated ones, so an alloy's strains can be out by that much. Two B cations in equal amounts are in rock-salt order, whose gap may be far from a random alloy's. The layers share an AO plane at one interface and a BO₂ plane at the other, and the barriers are the mean of the two. Those planes leave no charge even where the cations' valences differ, so any electron gas is left out.", "definitions": "The barrier for electrons is the second layer's conduction edge less the first's, and that for holes is the first's valence edge less the second's. Of the four methods, the last is the result, and the only one that the check against measurements speaks of. The substrate only sets the lattice in the plane. Strain is positive under tension, against a lattice that in an alloy is interpolated linearly between calculated ones.", "barriers_from_the_first_layer_into_the_second_eV": {"r²SCAN": {"electrons": -0.065, "holes": 0.322}, "HSE06": {"electrons": 0.043, "holes": 0.492}, "dielectric-dependent hybrid": {"electrons": 0.145, "holes": 0.58}, "that hybrid with spin–orbit coupling": {"electrons": 0.023, "holes": 0.569}}, "calculated_alignment": "between straddling and staggered, as one barrier is under 0.1 eV", "layers": [{"material": "PbSnO₃", "is_an_ordered_model_of_an_alloy": false, "strains_along_the_cell_vectors_in_the_plane_percent": [-2.01, -2.01], "principal_strains_in_the_plane_percent": [-2.01, -2.01], "strain_along_the_growth_percent": 2.45, "mean_bonds_A": {"Sn–O": 2.056}, "mean_B_O_B_angles_degrees": {"in the plane": 157.0, "across the plane": 168.1}, "electronic_permittivity_r2scan": 5.57, "share_of_exact_exchange": 0.18, "orbitals_of_the_edges_r2scan": {"valence": {"O 2p": 0.755, "Pb 6s": 0.226, "Pb 6p": 0.008}, "conduction": {"O 2s": 0.135, "O 2p": 0.243, "Sn 5s": 0.579, "Pb 6s": 0.041}}, "gap_eV": {"r²SCAN": 2.37, "HSE06": 3.043, "dielectric-dependent hybrid": 3.196, "that hybrid with spin–orbit coupling": 3.183}, "structure_before_relaxing_A": {"symbols": ["O", "O", "O", "O", "O", "O", "O", "O", "O", "O", "O", "O", "Sn", "Sn", "Sn", "Sn", "Pb", "Pb", "Pb", "Pb"], "cell": [[5.643, 0.0, 0.0], [0.0, 5.643, 0.0], [0.0, 0.0, 8.244038]], "positions": [[1.269675, 1.551825, -0.206112], [4.091175, 1.269675, 0.206112], [1.551825, 4.373325, -0.206112], [4.373325, 4.091175, 0.206112], [0.282134, 0.0, 2.061009], [2.539366, 2.8215, 2.061009], [1.551825, 1.269675, 4.328131], [4.373325, 1.551825, 3.915906], [1.269675, 4.091175, 4.328131], [4.091175, 4.373325, 3.915906], [-0.282134, 0.0, 6.183028], [3.103634, 2.8215, 6.183028], [0.0, 0.0, 0.0], [2.8215, 2.8215, 0.0], [0.0, 0.0, 4.122019], [2.8215, 2.8215, 4.122019], [2.8215, 0.0, 2.061009], [0.0, 2.8215, 2.061009], [2.8215, 0.0, 6.183028], [0.0, 2.8215, 6.183028]]}, "structure_after_relaxing_A": {"symbols": ["O", "O", "O", "O", "O", "O", "O", "O", "O", "O", "O", "O", "Sn", "Sn", "Sn", "Sn", "Pb", "Pb", "Pb", "Pb"], "cell": [[5.643, 0.0, 0.0], [0.0, 5.643, 0.0], [0.0, -0.065002, 8.343797]], "positions": [[1.131389, 1.623586, 8.243473], [3.952889, 1.132911, 0.100324], [1.690111, 4.445086, 8.243473], [4.511611, 3.954411, 0.100324], [0.217048, -0.016251, 2.085949], [2.604452, 2.805249, 2.085949], [1.690111, 1.10041, 4.272222], [4.511611, 1.656087, 4.071575], [1.131389, 3.92191, 4.272222], [3.952889, 4.477587, 4.071575], [5.425952, -0.048752, 6.257847], [3.038548, 2.772748, 6.257847], [-0.0, -0.0, 0.0], [2.8215, 2.8215, 0.0], [0.0, -0.032501, 4.171898], [2.8215, 2.788999, 4.171898], [2.759022, -0.016251, 2.085949], [0.062478, 2.805249, 2.085949], [2.883978, -0.048752, 6.257847], [-0.062478, 2.772748, 6.257847]]}}, {"material": "KTaO₃", "is_an_ordered_model_of_an_alloy": false, "strains_along_the_cell_vectors_in_the_plane_percent": [0.0, 0.0], "principal_strains_in_the_plane_percent": [0.0, 0.0], "strain_along_the_growth_percent": -0.0, "mean_bonds_A": {"Ta–O": 1.995}, "mean_B_O_B_angles_degrees": {"in the plane": 180.0, "across the plane": 180.0}, "electronic_permittivity_r2scan": 4.91, "share_of_exact_exchange": 0.204, "orbitals_of_the_edges_r2scan": {"valence": {"O 2p": 1.0}, "conduction": {"Ta 5d": 1.0}}, "gap_eV": {"r²SCAN": 2.626, "HSE06": 3.579, "dielectric-dependent hybrid": 3.922, "that hybrid with spin–orbit coupling": 3.775}, "structure_before_relaxing_A": {"symbols": ["O", "O", "O", "O", "O", "O", "O", "O", "O", "O", "O", "O", "Ta", "Ta", "Ta", "Ta", "K", "K", "K", "K"], "cell": [[5.643, 0.0, 0.0], [0.0, 5.643, 0.0], [0.0, 0.0, 7.98]], "positions": [[1.269675, 1.551825, -0.19951], [4.091175, 1.269675, 0.19951], [1.551825, 4.373325, -0.19951], [4.373325, 4.091175, 0.19951], [0.282136, 0.0, 1.995], [2.539364, 2.8215, 1.995], [1.269675, 1.551825, 4.18951], [4.091175, 1.269675, 3.79049], [1.551825, 4.373325, 4.18951], [4.373325, 4.091175, 3.79049], [-0.282136, 0.0, 5.985], [3.103636, 2.8215, 5.985], [0.0, 0.0, 0.0], [2.8215, 2.8215, 0.0], [0.0, 0.0, 3.99], [2.8215, 2.8215, 3.99], [2.8215, 0.0, 1.995], [0.0, 2.8215, 1.995], [2.8215, 0.0, 5.985], [0.0, 2.8215, 5.985]]}, "structure_after_relaxing_A": {"symbols": ["O", "O", "O", "O", "O", "O", "O", "O", "O", "O", "O", "O", "Ta", "Ta", "Ta", "Ta", "K", "K", "K", "K"], "cell": [[5.643, 0.0, 0.0], [0.0, 5.643, 0.0], [0.0, 0.0, 7.979833]], "positions": [[1.410542, 1.410984, 7.979311], [4.232042, 1.410516, 0.000522], [1.410958, 4.232484, 7.979311], [4.232458, 4.232016, 0.000522], [0.000791, -5.2e-05, 1.994958], [2.820709, 2.821448, 1.994958], [1.410542, 1.410984, 3.990439], [4.232042, 1.410516, 3.989395], [1.410958, 4.232484, 3.990439], [4.232458, 4.232016, 3.989395], [5.642209, 5.2e-05, 5.984875], [2.822291, 2.821552, 5.984875], [0.0, -0.0, 0.0], [2.8215, 2.8215, 0.0], [0.0, -0.0, 3.989917], [2.8215, 2.8215, 3.989917], [2.821659, -0.000217, 1.994958], [-0.000159, 2.821283, 1.994958], [2.821341, 0.000217, 5.984875], [0.000159, 2.821717, 5.984875]]}}], "superlattice": {"thicknesses_A": {"KTaO₃": 21.9, "PbSnO₃": 27.1}, "atoms_held": [1, 3, 6, 8, 11, 14, 17, 20, 23, 26, 29, 31, 34, 36, 39, 42, 45, 48, 51, 53, 56, 59, 63, 66, 70, 73, 76, 79, 82, 85, 89, 92, 95, 98, 102, 105, 108, 111, 115, 118], "structure_before_relaxing_A": {"symbols": ["O", "O", "O", "O", "O", "O", "O", "O", "O", "O", "O", "O", "O", "O", "O", "O", "O", "O", "O", "O", "O", "O", "O", "O", "O", "O", "O", "O", "O", "O", "O", "O", "O", "Ta", "Ta", "Ta", "Ta", "Ta", "Ta", "Ta", "Ta", "Ta", "Ta", "Ta", "K", "K", "K", "K", "K", "K", "K", "K", "K", "K", "K", "O", "O", "O", "O", "O", "O", "O", "O", "O", "O", "O", "O", "O", "O", "O", "O", "O", "O", "O", "O", "O", "O", "O", "O", "O", "O", "O", "O", "O", "O", "O", "O", "O", "O", "O", "O", "O", "O", "O", "Sn", "Sn", "Sn", "Sn", "Sn", "Sn", "Sn", "Sn", "Sn", "Sn", "Sn", "Sn", "Sn", "Pb", "Pb", "Pb", "Pb", "Pb", "Pb", "Pb", "Pb", "Pb", "Pb", "Pb", "Pb", "Pb"], "cell": [[5.643, 0.0, 0.0], [0.0, 5.643, 0.0], [0.0, -0.211256, 49.061881]], "positions": [[1.410542, 1.199727, 49.061359], [1.410542, 1.410984, 7.979311], [1.410542, 1.410984, 15.959144], [4.232042, 1.410516, 7.980355], [4.232042, 1.410516, 15.960188], [1.410958, 4.021228, 49.061359], [1.410958, 4.232484, 7.979311], [1.410958, 4.232484, 15.959144], [4.232458, 4.232016, 7.980355], [4.232458, 4.232016, 15.960188], [0.000791, -5.2e-05, 1.994958], [0.000791, -5.2e-05, 9.974791], [0.000791, -5.2e-05, 17.954624], [2.820709, 2.821448, 1.994958], [2.820709, 2.821448, 9.974791], [2.820709, 2.821448, 17.954624], [1.410542, 1.410984, 3.990439], [1.410542, 1.410984, 11.970272], [1.410542, 1.410984, 19.950105], [4.232042, 1.410516, 3.989395], [4.232042, 1.410516, 11.969228], [4.232042, 1.410516, 19.949061], [1.410958, 4.232484, 3.990439], [1.410958, 4.232484, 11.970272], [1.410958, 4.232484, 19.950105], [4.232458, 4.232016, 3.989395], [4.232458, 4.232016, 11.969228], [4.232458, 4.232016, 19.949061], [5.642209, 5.2e-05, 5.984875], [5.642209, 5.2e-05, 13.964708], [2.822291, 2.821552, 5.984875], [2.822291, 2.821552, 13.964708], [2.822291, 2.821552, 21.944541], [-0.0, -0.0, -0.0], [-0.0, -0.0, 7.979833], [-0.0, -0.0, 15.959666], [2.8215, 2.8215, 7.979833], [2.8215, 2.8215, 15.959666], [-0.0, -0.0, 3.989917], [-0.0, -0.0, 11.96975], [-0.0, -0.0, 19.949583], [2.8215, 2.8215, 3.989917], [2.8215, 2.8215, 11.96975], [2.8215, 2.8215, 19.949583], [2.821659, -0.000217, 1.994958], [2.821659, -0.000217, 9.974791], [2.821659, -0.000217, 17.954624], [5.642841, 2.821283, 1.994958], [5.642841, 2.821283, 9.974791], [5.642841, 2.821283, 17.954624], [2.821341, 0.000217, 5.984875], [2.821341, 0.000217, 13.964708], [0.000159, 2.821717, 5.984875], [0.000159, 2.821717, 13.964708], [0.000159, 2.821717, 21.944541], [1.131389, 1.672338, 23.930166], [1.131389, 1.607336, 32.273963], [1.131389, 1.542334, 40.61776], [3.952889, 1.116661, 24.130814], [3.952889, 1.051659, 32.474611], [3.952889, 0.986657, 40.818408], [3.952889, 1.132911, 0.100324], [1.690111, 4.493838, 23.930166], [1.690111, 4.428836, 32.273963], [1.690111, 4.363834, 40.61776], [4.511611, 3.938161, 24.130814], [4.511611, 3.873159, 32.474611], [4.511611, 3.808157, 40.818408], [4.511611, 3.954411, 0.100324], [0.217048, -0.032501, 26.116439], [0.217048, -0.097503, 34.460236], [0.217048, -0.162505, 42.804033], [2.604452, 2.788999, 26.116439], [2.604452, 2.723997, 34.460236], [2.604452, 2.658995, 42.804033], [1.690111, 1.08416, 28.302712], [1.690111, 1.019158, 36.646509], [1.690111, 0.954156, 44.990306], [4.511611, 1.639837, 28.102065], [4.511611, 1.574835, 36.445862], [4.511611, 1.509833, 44.789659], [1.131389, 3.90566, 28.302712], [1.131389, 3.840658, 36.646509], [1.131389, 3.775656, 44.990306], [3.952889, 4.461337, 28.102065], [3.952889, 4.396335, 36.445862], [3.952889, 4.331333, 44.789659], [5.425952, -0.0, 21.94454], [5.425952, -0.065002, 30.288337], [5.425952, -0.130004, 38.632134], [5.425952, -0.195006, 46.975931], [3.038548, 2.756498, 30.288337], [3.038548, 2.691496, 38.632134], [3.038548, 2.626494, 46.975931], [-0.0, -0.01625, 24.03049], [-0.0, -0.081252, 32.374287], [-0.0, -0.146254, 40.718084], [2.8215, 2.80525, 24.03049], [2.8215, 2.740248, 32.374287], [2.8215, 2.675246, 40.718084], [2.8215, 2.8215, 0.0], [-0.0, -0.048751, 28.202388], [-0.0, -0.113753, 36.546185], [-0.0, -0.178755, 44.889982], [2.8215, 2.772749, 28.202388], [2.8215, 2.707747, 36.546185], [2.8215, 2.642745, 44.889982], [2.759022, -0.032501, 26.116439], [2.759022, -0.097503, 34.460236], [2.759022, -0.162505, 42.804033], [0.062478, 2.788999, 26.116439], [0.062478, 2.723997, 34.460236], [0.062478, 2.658995, 42.804033], [2.883978, -0.0, 21.94454], [2.883978, -0.065002, 30.288337], [2.883978, -0.130004, 38.632134], [2.883978, -0.195006, 46.975931], [5.580522, 2.756498, 30.288337], [5.580522, 2.691496, 38.632134], [5.580522, 2.626494, 46.975931]]}, "structure_after_relaxing_A": {"symbols": ["O", "O", "O", "O", "O", "O", "O", "O", "O", "O", "O", "O", "O", "O", "O", "O", "O", "O", "O", "O", "O", "O", "O", "O", "O", "O", "O", "O", "O", "O", "O", "O", "O", "Ta", "Ta", "Ta", "Ta", "Ta", "Ta", "Ta", "Ta", "Ta", "Ta", "Ta", "K", "K", "K", "K", "K", "K", "K", "K", "K", "K", "K", "O", "O", "O", "O", "O", "O", "O", "O", "O", "O", "O", "O", "O", "O", "O", "O", "O", "O", "O", "O", "O", "O", "O", "O", "O", "O", "O", "O", "O", "O", "O", "O", "O", "O", "O", "O", "O", "O", "O", "Sn", "Sn", "Sn", "Sn", "Sn", "Sn", "Sn", "Sn", "Sn", "Sn", "Sn", "Sn", "Sn", "Pb", "Pb", "Pb", "Pb", "Pb", "Pb", "Pb", "Pb", "Pb", "Pb", "Pb", "Pb", "Pb"], "cell": [[5.643, 0.0, 0.0], [0.0, 5.643, 0.0], [0.0, -0.211256, 49.061881]], "positions": [[1.332847, 1.224275, 48.953189], [1.410542, 1.410984, 7.979311], [1.413216, 1.408432, 15.958366], [4.232042, 1.410516, 7.980355], [4.235398, 1.409033, 15.963166], [1.422996, 4.101704, 48.895372], [1.410958, 4.232484, 7.979311], [1.413701, 4.230541, 15.954528], [4.232458, 4.232016, 7.980355], [4.235301, 4.22957, 15.960044], [0.024413, -0.014274, 1.969687], [0.000791, -5.2e-05, 9.974791], [0.011125, -0.011088, 17.952777], [2.787913, 2.850498, 2.033824], [2.820709, 2.821448, 9.974791], [2.816223, 2.822151, 17.952264], [1.401499, 1.40765, 3.995847], [1.410542, 1.410984, 11.970272], [1.421663, 1.394824, 19.94804], [4.23174, 1.407346, 3.977412], [4.232042, 1.410516, 11.969228], [4.238061, 1.406758, 19.914491], [1.400302, 4.239028, 4.010216], [1.410958, 4.232484, 11.970272], [1.410851, 4.222841, 19.962724], [4.23315, 4.23902, 3.9895], [4.232458, 4.232016, 11.969228], [4.222549, 4.236874, 19.939649], [5.635342, 0.005156, 5.985975], [5.642209, 5.2e-05, 13.964708], [2.823311, 2.820827, 5.989684], [2.822291, 2.821552, 13.964708], [2.859665, 2.773183, 21.922329], [-0.012754, 0.009407, 0.013831], [0.0, 0.0, 7.979833], [0.00424, -0.002195, 15.956561], [2.8215, 2.8215, 7.979833], [2.824706, 2.820154, 15.956841], [-5e-05, 0.008943, 4.006954], [0.0, 0.0, 11.96975], [0.030771, 0.00146, 19.948871], [2.817009, 2.833699, 3.972813], [2.8215, 2.8215, 11.96975], [2.854517, 2.820438, 19.949064], [2.816652, 0.008204, 1.98987], [2.821659, -0.000217, 9.974791], [2.831015, -0.003164, 17.943075], [5.632306, 2.825701, 1.988477], [5.642841, 2.821283, 9.974791], [5.653187, 2.819077, 17.94501], [2.82079, 0.004324, 5.985224], [2.821341, 0.000217, 13.964708], [-0.002655, 2.824802, 5.984828], [0.000159, 2.821717, 13.964708], [0.028561, 2.825603, 21.970692], [1.190671, 1.632503, 24.069387], [1.131389, 1.607336, 32.273963], [1.1382, 1.534793, 40.667648], [3.972979, 1.12171, 24.047318], [3.952889, 1.051659, 32.474611], [3.959406, 0.987388, 40.831119], [4.197701, 1.336473, -0.008113], [1.711499, 4.503156, 23.907413], [1.690111, 4.428836, 32.273963], [1.688066, 4.35715, 40.596418], [4.476758, 3.990093, 24.094841], [4.511611, 3.873159, 32.474611], [4.518395, 3.799721, 40.792551], [4.309765, 4.206226, -0.091316], [0.194499, -0.183858, 26.118632], [0.217048, -0.097503, 34.460236], [0.192317, -0.302878, 42.812469], [2.646662, 2.951469, 26.117095], [2.604452, 2.723997, 34.460236], [2.628905, 2.78408, 42.808464], [1.695452, 1.085943, 28.240449], [1.690111, 1.019158, 36.646509], [1.711742, 0.917167, 44.922155], [4.518216, 1.647621, 28.068641], [4.511611, 1.574835, 36.445862], [4.518593, 1.513508, 44.782386], [1.135818, 3.908677, 28.332286], [1.131389, 3.840658, 36.646509], [1.106959, 3.747345, 45.030396], [3.942085, 4.479996, 28.165133], [3.952889, 4.396335, 36.445862], [3.932519, 4.339152, 44.876091], [5.590725, 0.007873, 21.922485], [5.440045, 0.034221, 30.286224], [5.425952, -0.130004, 38.632134], [5.528823, -0.103393, 46.980092], [3.025972, 2.66351, 30.287357], [3.038548, 2.691496, 38.632134], [2.974438, 2.475201, 46.95528], [0.020227, -0.011556, 24.027755], [0.0, -0.081252, 32.374287], [0.001121, -0.148061, 40.720131], [2.837959, 2.808224, 24.026869], [2.8215, 2.740248, 32.374287], [2.825042, 2.670593, 40.717579], [2.809396, 2.83439, -0.011712], [0.001171, -0.046093, 28.200389], [0.0, -0.113753, 36.546185], [-0.005873, -0.185448, 44.901914], [2.827837, 2.777286, 28.200213], [2.8215, 2.707747, 36.546185], [2.813456, 2.636307, 44.891296], [2.770748, -0.093052, 26.122211], [2.759022, -0.097503, 34.460236], [2.762034, -0.221454, 42.815914], [0.077051, 2.855773, 26.088227], [0.062478, 2.723997, 34.460236], [0.057732, 2.710374, 42.794225], [2.879522, 0.015927, 22.091149], [2.8773, -0.018615, 30.275666], [2.883978, -0.130004, 38.632134], [2.834107, -0.121151, 46.976249], [5.582547, 2.713493, 30.288566], [5.580522, 2.691496, 38.632134], [5.565199, 2.592872, 46.988116]]}}, "run_times": ["r²SCAN relaxation of a strained layer in the DFT code, 4 runs (20 atoms): 20 to 51 s each on 16 vCPUs (AMD EPYC, Intel Xeon).", "r²SCAN bands and permittivity of a strained layer in the DFT code, 2 runs (20 atoms): 50 to 78 s each on 16 vCPUs (AMD EPYC).", "r²SCAN, HSE06, dielectric-dependent hybrid and spin–orbit levels of a strained layer in the DFT code, 2 runs (20 atoms): 104 to 105 s each on 16 vCPUs (AMD EPYC).", "r²SCAN relaxation of the superlattice (120 atoms): 230 s on 16 vCPUs (AMD EPYC)."]}